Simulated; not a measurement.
{"formula": "Li3NiCoMnO6", "space_group": "C2", "property": "the optical frequencies, with the atoms that move in each", "method": {"name": "lattice dynamics at Γ, starting from the crystal as relaxed in r²SCAN+D4", "program": "our DFT code", "run_in": "r²SCAN+D4", "as_run": ["Our DFT code calculated the vibrations at Γ from displacements in r²SCAN+D4, for the relaxed crystal, in its magnetic order."], "in_general": "The harmonic frequencies at the zone centre of the primitive cell are calculated in the ground state's own method and magnetic order, for a metal or an insulator. They leave out the longitudinal shift, anharmonicity and the rest of the zone, so they can't show that a crystal is stable. Against 15 or more crystals' measurements, r²SCAN's and HSE06's highest frequency was typically 2 or 3% off, more if soft. Our DFT code gives the force constants, or VASP the forces on displaced atoms, from which our own scripts take them. The scripts impose the crystal's symmetry and the acoustic sum rule, and find the modes.", "caveats": ["The real crystal has Ni, Co and Mn mixed on one site. This is an ordered model of it."]}, "notes": ["Our DFT code calculated the vibrations at Γ from displacements in r²SCAN+D4, for the relaxed crystal, in its magnetic order."], "values": {"lowest_optical_vibration_at_Γ_in_cm⁻¹": 191, "highest_vibration_at_Γ_without_the_longitudinal_shift_in_cm⁻¹": 614}, "structure": {"cell": {"a": 4.94, "b": 8.525, "c": 4.98, "beta": 109.42}, "sites": [["Li", "2a", 0, 0, 0], ["Li", "2a", 0, 0.3312, 0], ["Li", "2a", 0, 0.6705, 0], ["Ni", "2b", 0, 0.1667, 0.5], ["Co", "2b", 0, 0.833, 0.5], ["Mn", "2b", 0, 0.4992, 0.5], ["O", "4c", 0.2235, 0.6649, 0.7269], ["O", "4c", 0.2473, 0.491, 0.2769], ["O", "4c", 0.2507, 0.3431, 0.7255]], "relaxed_in": "r²SCAN+D4", "starting_structure": "a calculated one from the Materials Project"}, "notes_on_the_results": {"notes": ["Optical vibrations at Γ in cm⁻¹, each with the element that has the largest share of its kinetic energy: 191 (61% Ni), 220 (86% Li), 242 (91% Li), 264 (31% Co), 279 (68% Ni), 282 (62% Ni), 322 (69% Li), 330 (35% Li), 338 (36% Mn), 353 (78% Li), 360 (88% Li), 388 (54% Li), 389 (63% Li), 403 (62% O), 409 (57% O), 413 (73% O), 422 (66% Li), 449 (54% Li), 459 (86% O), 462 (84% O), 471 (86% O), 486 (84% O), 494 (79% O), 504 (76% O), 505 (73% O), 521 (95% O), 528 (97% O), 533 (95% O), 545 (78% O), 551 (84% O), 573 (99% O), 582 (43% O), 614 (100% O). In a polar crystal these are the transverse frequencies.", "Each element's frequency in cm⁻¹, if one of its atoms moved in every primitive cell, all in step, with the other atoms held, as a root mean square over sites and directions: Li 358, Ni 260, Co 364, Mn 358 and O 478. The root mean square of all the frequencies at Γ, with the three acoustic ones as zero, is 417 cm⁻¹."]}, "run_times": {"this_calculation": ["Our DFT code, r²SCAN+D4 finite-difference Γ-point phonons with their ground state (24 atoms, 80 k-points, spin-polarised): 45 min on 16 vCPUs (AMD EPYC)."]}}